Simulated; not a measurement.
{"formula": "Zr4Co3Ru", "space_group": "Pmmm", "property": "magnetic ground state among collinear orders", "method": {"name": "r²SCAN", "program": "dft", "known_error": "On metals of V to Ni other than oxides and halides in our tests, it told rightly whether a magnet has a net moment or is an antiferromagnet in 82 of 96, made strong magnets' net moments 14% too large on average, and gave moments to 13 of 22 that have no magnetic order. Its competing phases and elements may have used any of our builds. Put on one zero, their energies agreed within 0.13 meV per atom in nine of ten, but about one magnetic run in fifty ended in another state."}, "notes": ["The moments are spins alone, and a site's is that within a sphere whose radius is about 0.4 of its atom's shortest bond.", "A label such as Zr1 counts that element's sites, in the structure's order.", "The polarisation is averaged over about 0.1 eV.", "Moments that are too large can reverse the polarisation's sign, as they do in iron.", "r²SCAN puts the magnetic metals Cr, Fe and Co too low in energy beside many of their compounds, so one that has been made can seem unstable, most of all where that element is among its competing phases.", "In our tests r²SCAN made most magnetic metals' net moments too large, a few by over half. A weak moment can be several times too large, and even a large one may not be real."], "caution": "Some of these results are doubtful; see the notes after them.", "structure": {"cell": {"a": 3.214, "b": 4.564, "c": 9.134}, "sites": [["Zr", "1a", 0, 0, 0], ["Zr", "1c", 0, 0, 0.5], ["Zr", "2r", 0, 0.5, 0.2471], ["Co", "1f", 0.5, 0.5, 0], ["Co", "2s", 0.5, 0, 0.2488], ["Ru", "1h", 0.5, 0.5, 0.5]], "relaxed_in": "r²SCAN", "starting_structure": "a calculated one from the Alexandria database"}, "values": {"magnetic_order": "ferromagnetic", "kind_of_order_is_decided_in_this_method": true, "net_moment_μB_per_formula_unit": 3.1, "magnetisation_T": 0.27, "site_moments_μB": {"Zr1": -0.21, "Zr2": -0.11, "Zr3": -0.15, "Co1": 1.51, "Co2": 1.5, "Ru": 0.14}, "spin_polarisation_at_fermi_level_percent": 58, "list_of_orders": [{"order": "parallel spins", "energy_meV_per_magnetic_atom": 0}, {"order": "spins opposed in half of the Co1–Co1 pairs at 3.21 Å, none of the Co1–Co2 pairs at 3.22 Å, none of the Co2–Co2 pairs at 4.55 Å and none at 4.59 Å", "energy_meV_per_magnetic_atom": 23}, {"order": "spins opposed in none of the Co1–Co1 pairs at 3.21 Å, none of the Co1–Co2 pairs at 3.22 Å, none of the Co2–Co2 pairs at 4.55 Å and all at 4.59 Å", "energy_meV_per_magnetic_atom": 28}, {"order": "spins opposed in all of the Co1–Co1 pairs at 3.21 Å, none of the Co1–Co2 pairs at 3.22 Å, none of the Co2–Co2 pairs at 4.55 Å and none at 4.59 Å", "energy_meV_per_magnetic_atom": 62}]}, "ground_state": {"method": "r²SCAN", "program": "dft", "energy_above_hull_meV_per_atom": 8}, "notes_on_the_results": {"notes": ["By their coarse meshes of k-points, the list's energies can be several meV off.", "This is the lowest state found from 18 collinear starts. The list's distances and energies, per Co, are from rougher runs with fewer k-points, on the structure relaxed from parallel spins. With the two compared states relaxed and with the full k-points, the best other state of short period (spins opposed in none of the Co1–Co1 pairs at 3.21 Å, none of Co1–Co2 at 3.22 Å, none of Co2–Co2 at 4.55 Å and all at 4.59 Å) lies 28 meV per Co higher. An order that turns over less often, as with two layers up and two down, or unevenly, as with one spin in four, lies closer to parallel spins, at +19.7 meV per Co with the full k-points, but isn't counted as the best other state. The list leaves out further states, from +48 up."]}}